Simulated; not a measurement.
{"formula": "CePu2H8", "space_group": "Immm", "property": "plasma frequency and Fermi velocity", "method": {"name": "r²SCAN", "program": "The DFT code and BoltzTraP2 26.3.1", "known_error": "In our tests on 28 metals, its plasma frequencies missed the measured ones by 13% in the median and were mostly too high, most of all in the magnets Fe and FeSn, at 1.7 and 2.6 times the measured."}, "notes": ["BoltzTraP2 interpolated the bands from 1017 irreducible k-points. The sums over the Fermi surface are at 300 K, without spin–orbit coupling. The plasma frequency is Drude's, unscreened. All electrons are taken to have one mean free path λ, which isn't calculated. Correlations that make electrons heavier are left out.", "In reality an actinide's 5f bands are much changed by spin–orbit coupling and by correlation, which are left out, so these figures are only a rough guide wherever those bands reach the Fermi level.", "These are the figures of the magnetic order that is given, and can change much with that order.", "Where Ce's 4f states lie at the Fermi level, their correlation can make the real velocity and plasma frequency far lower.", "The remaining notes are on the crystal's structure and ground state.", "r²SCAN leaves the 4f electron of trivalent Ce at the Fermi level, which can make an insulator a metal. A partly filled 4f shell has several states in r²SCAN, and a calculation can end in one that is up to 0.1 eV per atom above the lowest.", "A partly filled 5f shell has several states in r²SCAN, and a calculation can end in one that is up to 0.1 eV per atom above the lowest, with another gap and another ranking of the magnetic orders. In our tests, r²SCAN's volumes for metals with moments on plutonium ran from 6% too small to 10% too large.", "The ground state's moments on plutonium are the spins alone, without the orbital moments that spin–orbit coupling brings. The real moments on plutonium, and their order, may be quite different, and in many such metals they vanish.", "DFT can miss strong correlation in the 5f bands of plutonium, so the real states at the Fermi level may be quite different.", "r²SCAN can give a metal moments that are too large, or that the real one lacks, and can choose the wrong order."], "caution": "Some of these results are doubtful; see the notes after them.", "structure": {"cell": {"a": 3.796, "b": 5.425, "c": 11.376}, "sites": [["Ce", "2a", 0, 0, 0], ["Pu", "4i", 0, 0, 0.3234], ["H", "4h", 0, 0.2194, 0.5], ["H", "4j", 0.5, 0, 0.1672], ["H", "8l", 0, 0.267, 0.16]], "relaxed_in": "r²SCAN", "starting_structure": "a calculated one from the Alexandria database"}, "values": {"plasma_frequency_eV": 1.1, "rms_fermi_velocity_1e5_m_per_s": 1.38, "resistivity_times_mean_free_path_1e-16_ohm_m2": 60.0, "lowest_plasma_frequency_eV": 0.09, "highest_plasma_frequency_eV": 1.51, "resistivity_times_mean_free_path_along_best_axis_1e-16_ohm_m2": 35.2, "resistivity_times_mean_free_path_along_worst_axis_1e-16_ohm_m2": null}, "ground_state": {"method": "r²SCAN", "program": "dft", "energy_above_hull_meV_per_atom": 2, "magnetic_order": "antiferromagnetic"}, "notes_on_the_results": {"notes": ["The plasma frequency is 1.51 eV along b, 1.15 along a and 0.09 along c, with a root mean square of 1.10. On their own k-mesh, these sums have 0.26 states per eV and atom at the Fermi level.", "The resistivity times λ is 35.2 × 10⁻¹⁶ Ω m² along b, 46.6 along a and 7600 along c, with a harmonic mean of 60.0. A product of over 999 isn't given as a value, since it is only rough, and the k-mesh's noise can make it far too low.", "A plasma frequency under 0.2 eV may be mostly the k-mesh's noise.", "The remaining notes are on the crystal's structure and ground state.", "Spin–orbit coupling takes the ground state's density of states at the Fermi level from 0.26 to 0.47 per eV per atom."]}, "run_times": {"this_property": ["r²SCAN single point with band energies, 8 runs (22 atoms, 378 k-points, spin-polarised): from 59 s (bands at 70 k-points) to 7.4 min (bands at 509 k-points) on 16 vCPUs, summing to 27 min.", "BoltzTraP2, band interpolation and Boltzmann transport, 4 runs (22 atoms, 20 bands): from 5 s (165 irreducible k-points) to 15 s (1,017 irreducible k-points) on 4 vCPUs (AMD EPYC), summing to 31 s.", "Together these used 7.4 vCPU-hours."]}}